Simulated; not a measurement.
{"formula": "SmFe4Al8", "space_group": "I4/mmm", "property": "magnetic moments under pressure", "method": {"name": "r²SCAN, from cells of slightly less and more volume with the shape and atoms relaxed, at 0 K", "program": "our DFT code", "known_error": "In our tests of r²SCAN on three strongly magnetic metals, the net moment's fall with pressure was within 12% of the measured one in two of them, but three times too small in YFe₂, and in 29 crystals whose d ln m/d ln V was 1 or more, another meta-GGA found no magnetic order in half, and typically differed by a factor of two in the rest; none of those tests used our PAW files with 4f in the core."}, "notes": ["The remaining notes are on the crystal's structure and ground state.", "Sm is calculated as trivalent, with its 4f electrons held in the core, so their moment and levels are left out. Its PAW file is pslibrary's, regenerated with an added f projector that was set by agreement with VASP.", "r²SCAN can give a metal moments that are too large, or that the real one lacks, and can choose the wrong order."], "caution": "The crystal's structure or ground state is in some doubt; see the notes after the results.", "values": {"log_moment_slope_with_log_volume": 1.62, "hydrostatic_bulk_modulus_GPa": 115}, "structure": {"cell": {"a": 8.767, "c": 5.002}, "sites": [["Sm", "2a", 0, 0, 0], ["Fe", "8f", 0.25, 0.25, 0.25], ["Al", "8i", 0.3428, 0, 0], ["Al", "8j", 0.276, 0.5, 0]], "relaxed_in": "r²SCAN", "starting_structure": "a calculated one from the Materials Project"}, "ground_state": {"method": "r²SCAN", "program": "our DFT code", "energy_above_hull_meV_per_atom": 0, "magnetic_order_without_4f_moments": "ferromagnetic", "kind_of_order_is_decided_in_this_method": false}, "notes_on_the_results": {"notes": ["With 2% less and more volume (steps of 0.02 in ln V), and the shape and atoms relaxed, in the same magnetic order, the pressure changes by +2.44 and −2.14 GPa, which is a bulk modulus of 115 GPa. Each 1% of volume changes a by 0.33% and c by 0.33%.", "The integral of the spin density's size, which is 0.75 μB per atom, changes by −2.95% when squeezed and by +3.55% when stretched, so d ln m/d ln V is 1.62. The net moment changes by −0.195 and +0.248 μB per formula unit.", "The remaining notes are on the crystal's structure and ground state.", "The magnetic order is undecided, since the lowest states are too close to rank with confidence."]}, "run_times": {"this_property": ["Our DFT code, r²SCAN relaxation in a fixed cell, 5 runs (13 atoms, 500 k-points, spin-polarised): from 19 s (1 step) to 33 s (3 steps) on 16 vCPUs (AMD EPYC), summing to 2.3 min."]}}